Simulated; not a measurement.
{"formula": "K2PbThTe4", "space_group": "P2/m", "property": "relaxed structure and formation energy", "method": {"name": "r²SCAN+rVV10", "program": "our DFT code"}, "notes": ["A learned potential took the relaxation's first steps, and DFT finished it. No distortion of lower symmetry was looked for, except any that an order of spins or orbitals brings, so the crystal may be unstable against one.", "The values with spin–orbit coupling rest on a further run, with no atom moved. All the others leave it out. In our tests on ThN and ThTe, the coupling raised the formation energy by 0.01 eV per atom in our DFT code, but by 0.06 and 0.03 in VASP.", "The hull is built from a list of measured and predicted phases of these elements, in the same method. Most of those were relaxed by a learned potential and then loosely by DFT, which in a few left the potential's cell as it was.", "In our tests the cohesive energies of Th to Cm missed by up to 1 eV per atom.", "Without spin–orbit coupling, which lowers free atoms of Tl, Pb, Bi and Po, the cohesive energy is too high.", "A label such as K1 counts that element's sites, in the structure's order.", "The formation energy is relative to bcc K, fcc Pb, fcc Th and trigonal Te.", "Our list of phases has no other structure of this formula, so none was compared.", "Thorium has no stable isotope, so this crystal is radioactive.", "With spin–orbit coupling a gap in r²SCAN+rVV10 is usually too narrow, so it needn't be nearer the real one than the gap without."], "caution": "Some of these results are doubtful; see the notes after them.", "structure": {"cell": {"a": 8.063, "b": 4.633, "c": 8.455, "beta": 107.96}, "sites": [["K", "1a", 0, 0, 0], ["K", "1e", 0.5, 0.5, 0], ["Pb", "1f", 0, 0.5, 0.5], ["Th", "1g", 0.5, 0, 0.5], ["Te", "2m", 0.2523, 0, 0.7183], ["Te", "2n", 0.27, 0.5, 0.2835]], "relaxed_in": "r²SCAN+rVV10", "before_relaxation": {"source": "a calculated one from the Alexandria database", "space_group": "P2/m", "cell": {"a": 8.146, "b": 4.673, "c": 8.587, "beta": 107.8}, "sites": [["K", "1a", 0, 0, 0], ["K", "1e", 0.5, 0.5, 0], ["Pb", "1f", 0, 0.5, 0.5], ["Th", "1g", 0.5, 0, 0.5], ["Te", "2m", 0.2532, 0, 0.715], ["Te", "2n", 0.2731, 0.5, 0.2878]]}}, "values": {"formation_energy_eV_per_atom": -1.223, "energy_above_hull_meV_per_atom": 3, "cohesive_energy_eV_per_atom": 3.89, "band_gap_eV": 1.54, "gap_is_direct": false, "least_direct_gap_eV": 1.75, "density_g_per_cm3": 5.68, "volume_Å3_per_atom": 37.55, "magnetic_order": "none", "formation_energy_with_spin_orbit_eV_per_atom": -1.194, "band_gap_with_spin_orbit_eV": 1.41, "least_direct_gap_with_spin_orbit_eV": 1.61, "dimensions_of_bonding": 3, "is_polar": false, "nearest_neighbours_Å": {"Th–Te": 3.11, "Pb–Te": 3.25, "K–Te": 3.45}, "neighbours": {"K1": "6 Te (4 at 3.55 and 2 at 3.58 Å) [KTe₆ octahedron, angles 81 to 99°]", "K2": "6 Te (2 at 3.45 and 4 at 3.48 Å) [KTe₆ octahedron, angles 81 to 99°]", "Pb": "6 Te (2 at 3.25 and 4 at 3.26 Å) [PbTe₆ octahedron, angles 85 to 95°]", "Th": "6 Te (2 at 3.11 and 4 at 3.17 Å) [ThTe₆ octahedron, angles 86 to 94°]", "Te1": "1 Th at 3.11 Å, 2 Pb at 3.26 Å and 3 K (2 at 3.48 and 1 at 3.58 Å)", "Te2": "2 Th at 3.17 Å, 1 Pb at 3.25 Å and 3 K (1 at 3.45 and 2 at 3.55 Å)"}, "lowest_mixture_of_other_formulas": [{"formula": "K2ThTe3", "space_group": "C2/m", "share_of_atoms": 0.75, "formation_energy_eV_per_atom": -1.471, "structure_is_by_analogy": true}, {"formula": "PbTe", "space_group": "Fm-3m", "share_of_atoms": 0.25, "formation_energy_eV_per_atom": -0.489, "structure_is_from": "the Materials Project"}], "energy_above_that_mixture_meV_per_atom": 3}, "notes_on_the_results": {"notes": ["Through its 6 Te, Pb shares edges with 2 Pb and 4 Th. Through its 6 Te, Th shares edges with 4 Pb and 2 Th. That count leaves out K.", "No moments survive from a start with parallel spins.", "The band gap is indirect, from the zone-boundary point k = (0.5, 0, 0) to Γ. The least direct gap lies at the zone-boundary point k = (0.5, 0, −0.5). Here k is in the reciprocal axes of the conventional cell.", "Spin–orbit coupling narrows the gap in r²SCAN+rVV10 little, if at all. In our tests on such compounds of Pb, Bi or Po, that gap was typically 20 to 30% narrower than HSE06's, which may itself be too wide."], "on_the_method": {"known_error": "On compounds with a large volume per atom in our tests, it missed measured formation enthalpies by 0.06 eV per atom and volumes by 1.7% on average. Its competing phases and elements may have used any of our builds. Put on one zero, their energies agreed within 0.13 meV per atom in nine of ten, but about one magnetic run in fifty ended in another state."}}, "run_times": {"relaxation_and_ground_state": ["The learned potential PET-MAD, first guess at the structure, which DFT may not use (8 atoms): 14 s on 4 vCPUs (AMD EPYC).", "Our DFT code, r²SCAN+rVV10 single point, 2 runs (8 atoms): 11 s (24 k-points) and 17 s (32 k-points, spin-polarised) on 4 vCPUs (Intel Xeon).", "Our DFT code, r²SCAN+rVV10 relaxation (8 atoms, 32 k-points, 6 steps): 14 s on 4 vCPUs (AMD EPYC).", "Our DFT code, r²SCAN+rVV10 relaxation (8 atoms, 140 k-points, 2 steps): 20 s on 16 vCPUs (Intel Xeon).", "Our DFT code, r²SCAN+rVV10 single point with band energies (8 atoms, 32 k-points, bands at 89 k-points): 11 s on 16 vCPUs (Intel Xeon).", "Our DFT code, r²SCAN+rVV10 single point with band energies (8 atoms, 32 k-points, bands at 26 k-points): 21 s on 4 vCPUs (Intel Xeon).", "Our DFT code, r²SCAN+rVV10+SOC single point with band energies, 2 runs (8 atoms, 24 k-points): 13 s (with a search for the band edges over many further k-points) and 14 s (bands at 12 k-points) on 16 vCPUs (Intel Xeon).", "Together these used 21 vCPU-minutes."]}}